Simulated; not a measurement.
{"formula": "CaLaCuGa", "space_group": "F-43m", "property": "Bader charges", "method": {"name": "r²SCAN, with Bader's analysis of the density", "program": "our DFT code", "known_error": "In our tests on over 100 crystals, our DFT code's and VASP's mean charges of an element differed by 0.01 e in the median, and by about 0.3 e at most, in perchlorates, where our DFT code's match a calculation with all the electrons."}, "notes": ["A Bader charge is not an oxidation state: in a salt it's usually smaller, and in an alloy it also counts how the atoms share the space.", "Our own script averages the atoms' charges, and gives any maximum of the density on a bond between two like atoms of a non-metal or metalloid to those atoms.", "Electrons between the atoms, as in an electride, count as an atom's unless the density has a maximum there."], "structure": {"cell": {"a": 7.323}, "sites": [["Ca", "4a", 0, 0, 0], ["La", "4b", 0.5, 0.5, 0.5], ["Cu", "4c", 0.25, 0.25, 0.25], ["Ga", "4d", 0.75, 0.75, 0.75]], "relaxed_in": "r²SCAN", "starting_structure": "a calculated one from the Alexandria database"}, "values": {"mean_charges_e": {"Ca": 1.32, "La": 1.23, "Cu": -1.09, "Ga": -1.47}, "mean_basin_volumes_Å3": {"Ca": 14.7, "La": 24.9, "Cu": 26.7, "Ga": 32.0}}, "ground_state": {"method": "r²SCAN", "program": "our DFT code", "energy_above_hull_meV_per_atom": 70, "magnetic_order": "none"}, "run_times": {"this_property": ["Our DFT code, r²SCAN single point with Bader charges (4 atoms, 13×13×13 k-mesh): 12 s on 4 vCPUs (AMD EPYC)."]}}